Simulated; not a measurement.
{"material": "P-6m2 TaN(10-11) on Pnnm CrB₄(100)", "family": "joints between two conductors", "design": {"substrate": "CrB4", "film": "TaN P-6m2", "fit": 1}, "method": "One abrupt interface between two stoichiometric slabs in vacuum, at 0 K, with the film strained to the substrate. Indices are on the axes of each space group's standard setting. Each crystal was relaxed beforehand in r²SCAN+rVV10 in VASP. The learned potential PET-MAD ranked its faces and endings, and with D3 chose the arrangement, and but for magnetic metals and some other magnets set the film's thinning and inner displacements and each slab's far face, which DFT holds as they are. r²SCAN+rVV10 in our DFT code (PAW, 480 eV, dipole correction) relaxed up to 6 Å on each side of the interface, and the same atoms of each slab alone, for up to three pairs of endings. The values are those of the pair with the highest work of separation less the cost of its two cuts, which is the potential's less what the bare slabs gain in DFT.", "check_against_measurements": {"summary": "The works were compared with published values for 30 pairs. The 6 pairs of solid elements, whose values rest on estimated surface energies, were 0.27 J/m² off (root mean square), but the 24 of a metal on a carbide, nitride or boride, mostly measured as liquid drops and then raised by 28% (the median by which the solid metals' calculated surface energies exceed their liquids' measured surface tensions), were 1.3 J/m² too high on average, and their differences hardly beat predicting none (1.15 against 1.26 J/m²). The work functions of 41 faces, nearly all of elements, were 0.31 eV off, and 0.11 eV too low on average. Works between other compounds, and the distance, are unchecked. About a fifth of the library was added after this comparison: most of its magnets, ordered alloys and semimetals, every crystal of over 24 atoms, and those with Pr, Nd or a noble gas.", "properties": {"work of separation": {"bar": "missed, with an error in a change of 1.18 J/m², against a bar of 0.45 and 1.44 for predicting no change", "least_change_taken_as_resolved": "1.45 J/m²"}, "contact potential": {"bar": "missed, with an error in a change of 0.41 eV, against a bar of 0.30 and 0.82 for predicting no change", "least_change_taken_as_resolved": "0.45 eV"}}}, "warnings": ["Nothing tests how far the two crystals would react in time, or whether this interface could be grown. Other faces, endings or oxygen contents can give very different values."], "substrate": {"formula": "CrB4", "space_group": "Pnnm", "lattice_lengths_A": [4.706, 5.452, 2.845], "face": "(100)", "cells_in_the_ending": 1, "outer_planes_before_relaxing": "B₂, B₂ at 0.7 Å, Cr at 1.6 Å, B₂ at 2.5 Å", "on_the_relaxed_bare_face": "each element's outermost atom lies at a depth of 0.0 Å for B and 1.2 Å for Cr", "bare_work_function_eV": 4.43}, "film": {"formula": "TaN", "space_group": "P-6m2", "lattice_lengths_A": [2.931, 2.931, 2.881], "face": "(10-11)", "cells_in_the_ending": 1, "outer_planes_before_relaxing": "Ta, N at 0.3 Å, Ta at 1.9 Å, N at 2.2 Å", "on_the_relaxed_bare_face": "each element's outermost atom lies at a depth of 0.0 Å for Ta and 0.3 Å for N", "note": "The lattice lengths are the unstrained crystal's, and the bare levels the strained film's.", "bare_work_function_eV": 4.22}, "fit": "8 cells of TaN(10-11) on 6 of CrB₄(100), with [11-2-3] along [001], in 93.1 Å² and 262 atoms; the film is strained by +3.9% and −0.5% in the plane and −0.7% along its normal", "values": {"work_of_separation_J_per_m2": 4.96, "shortest_distance_across_A": 1.68, "contact_potential_eV": -0.2}, "standard_errors": {}, "definitions": {"work_of_separation_J_per_m2": "The energy to part the interface into two relaxed slabs, with the film still strained.", "shortest_distance_across_A": "The shortest distance between an atom of the substrate and one of the film.", "contact_potential_eV": "The film's work function less the substrate's, on the bare faces that join."}, "search": ["the learned potential PET-MAD, with D3's dispersion, relaxed 48 placings of 3 pairs of endings, and has a work of separation of 4.96 J/m² for this one", "CrB₄ ends, before relaxing and in one cell of its face, in B₂, B₂ at 0.7 Å, Cr at 1.6 Å, B₂ at 2.5 Å", "TaN ends, before relaxing and in one cell of its face, in Ta, N at 0.3 Å, Ta at 1.9 Å, N at 2.2 Å"], "other_endings": ["in the same DFT with CrB₄ ending in Cr, B₂ at 0.9 Å, B₂ at 1.4 Å, Cr at 2.4 Å, which ranks 0.22 J/m² behind: contact potential +0.46 eV and work of separation 4.73 J/m², with a bare work function of 3.77 eV for CrB₄ and N–Cr nearest across (its joined cell's furthest atom, of Cr, moved 0.32 Å)", "in the same DFT with CrB₄ ending in B, B at 0.5 Å, Cr at 1.3 Å, B₂ at 2.2 Å (the cut goes through a plane of B₃, and leaves it partly filled, with B), which ranks 0.63 J/m² behind: contact potential −0.55 eV and work of separation 4.20 J/m², with a bare work function of 4.77 eV for CrB₄ and N–B nearest across (its joined cell's furthest atom, of B, moved 0.81 Å)"], "bonding": "shortest distance across 1.68 Å (N–B, the film's atom first); contacts within 1.17 times their covalent radii and 0.7 Å of both atoms' shortest: N–B 1.1 per nm² at 1.68 Å, Ta–B 35.5 per nm² at 2.19–2.91 Å", "structure": {"cell_A": [[8.535, 0.0, 0.0], [0.0, 10.903, 0.0], [0.0, 0.0, 38.4]], "symbols": "Cr B B B B Cr B B B B Cr B B B B Cr B B B B Cr B B B B Cr B B B B Cr B B B B Cr B B B B Cr B B B B Cr B B B B Cr B B B B Cr B B B B Cr B B B B Cr B B B B Cr B B B B Cr B B B B Cr B B B B Cr B B B B Cr B B B B Cr B B B B Cr B B B B Cr B B B B Cr B B B B Cr B B B B Cr B B B B Cr B B B B Cr B B B B Cr B B B B Cr B B B B Cr B B B B N Ta N Ta N Ta N Ta N Ta N Ta N Ta N Ta N Ta N Ta N Ta N Ta N Ta N Ta N Ta N Ta N Ta N Ta N Ta N Ta N Ta N Ta N Ta N Ta N Ta N Ta N Ta N Ta N Ta N Ta N Ta N Ta N Ta N Ta N Ta N Ta N Ta N Ta N Ta N Ta N Ta N Ta N Ta N Ta N Ta N Ta N Ta N Ta N Ta N Ta N Ta N Ta N Ta N Ta N Ta N Ta", "substrate_atoms": 150, "positions_from_the_learned_potential_A": [[1.43, 2.75, 7.17], [1.42, 0.82, 8.02], [1.42, 4.54, 8.13], [0.0, 1.78, 8.31], [0.0, 3.56, 8.55], [0.0, 0.03, 9.5], [0.0, 1.98, 10.32], [0.0, 3.68, 10.47], [1.42, 0.98, 10.77], [1.42, 4.71, 11.05], [1.42, 2.73, 11.83], [1.42, 0.72, 12.6], [1.42, 4.47, 12.89], [0.0, 1.74, 13.12], [0.0, 3.44, 13.41], [8.52, 0.0, 14.17], [8.53, 2.0, 14.93], [0.01, 3.71, 15.23], [1.42, 0.98, 15.43], [1.41, 4.76, 15.8], [1.41, 2.7, 16.49], [1.46, 0.73, 17.29], [1.35, 4.41, 17.76], [0.04, 1.7, 17.86], [8.48, 3.44, 17.96], [1.43, 8.21, 7.17], [1.42, 6.27, 8.02], [1.42, 9.99, 8.13], [0.0, 7.23, 8.31], [0.0, 9.01, 8.55], [0.0, 5.48, 9.5], [0.0, 7.43, 10.32], [0.0, 9.13, 10.47], [1.42, 6.43, 10.77], [1.42, 10.16, 11.05], [1.42, 8.18, 11.83], [1.42, 6.17, 12.6], [1.42, 9.92, 12.89], [0.0, 7.2, 13.12], [0.0, 8.89, 13.41], [8.53, 5.45, 14.17], [8.52, 7.46, 14.91], [8.51, 9.18, 15.21], [1.43, 6.43, 15.44], [1.42, 10.19, 15.71], [1.35, 8.18, 16.42], [1.39, 6.14, 17.28], [1.46, 9.94, 17.52], [0.06, 7.2, 17.71], [0.08, 8.95, 17.84], [4.27, 2.75, 7.17], [4.27, 0.82, 8.02], [4.27, 4.54, 8.13], [2.85, 1.78, 8.31], [2.85, 3.56, 8.55], [2.85, 0.03, 9.5], [2.85, 1.98, 10.32], [2.85, 3.68, 10.47], [4.27, 0.98, 10.77], [4.27, 4.71, 11.05], [4.27, 2.73, 11.83], [4.27, 0.72, 12.6], [4.27, 4.47, 12.89], [2.85, 1.74, 13.12], [2.85, 3.44, 13.41], [2.86, 10.9, 14.18], [2.84, 2.01, 14.92], [2.83, 3.73, 15.23], [4.26, 0.99, 15.49], [4.26, 4.74, 15.75], [4.21, 2.76, 16.52], [4.21, 0.72, 17.3], [4.24, 4.51, 17.64], [2.83, 1.71, 17.77], [2.85, 3.46, 17.94], [4.27, 8.21, 7.17], [4.27, 6.27, 8.02], [4.27, 9.99, 8.13], [2.85, 7.23, 8.31], [2.85, 9.01, 8.55], [2.85, 5.48, 9.5], [2.85, 7.43, 10.32], [2.85, 9.13, 10.47], [4.27, 6.43, 10.77], [4.27, 10.16, 11.05], [4.27, 8.18, 11.83], [4.27, 6.17, 12.6], [4.27, 9.92, 12.89], [2.85, 7.2, 13.12], [2.85, 8.89, 13.41], [2.85, 5.46, 14.17], [2.86, 7.46, 14.94], [2.87, 9.16, 15.24], [4.28, 6.44, 15.47], [4.26, 10.19, 15.84], [4.4, 8.12, 16.62], [4.25, 6.19, 17.34], [4.16, 9.86, 17.76], [2.77, 7.15, 17.81], [2.76, 8.87, 17.71], [7.12, 2.75, 7.17], [7.11, 0.82, 8.02], [7.11, 4.54, 8.13], [5.69, 1.78, 8.31], [5.69, 3.56, 8.55], [5.69, 0.03, 9.5], [5.69, 1.98, 10.32], [5.69, 3.68, 10.47], [7.11, 0.98, 10.77], [7.11, 4.71, 11.05], [7.11, 2.73, 11.83], [7.11, 0.72, 12.6], [7.11, 4.47, 12.89], [5.69, 1.74, 13.12], [5.69, 3.44, 13.41], [5.68, 0.01, 14.2], [5.69, 2.0, 14.95], [5.69, 3.71, 15.24], [7.12, 0.98, 15.48], [7.14, 4.75, 15.75], [7.16, 2.7, 16.55], [7.13, 0.72, 17.38], [7.19, 4.48, 17.52], [5.62, 1.71, 17.82], [5.71, 3.58, 17.86], [7.12, 8.21, 7.17], [7.11, 6.27, 8.02], [7.11, 9.99, 8.13], [5.69, 7.23, 8.31], [5.69, 9.01, 8.55], [5.69, 5.48, 9.5], [5.69, 7.43, 10.32], [5.69, 9.13, 10.47], [7.11, 6.43, 10.77], [7.11, 10.16, 11.05], [7.11, 8.18, 11.83], [7.11, 6.17, 12.6], [7.11, 9.92, 12.89], [5.69, 7.2, 13.12], [5.69, 8.89, 13.41], [5.7, 5.45, 14.19], [5.7, 7.47, 14.95], [5.69, 9.18, 15.29], [7.12, 6.45, 15.44], [7.1, 10.2, 15.82], [7.09, 8.18, 16.56], [7.24, 6.2, 17.3], [7.13, 9.92, 17.78], [5.8, 7.08, 17.85], [5.71, 8.96, 18.37], [3.1, 9.88, 31.23], [2.24, 0.87, 30.98], [1.12, 10.61, 29.43], [3.26, 9.83, 29.13], [3.29, 0.47, 27.53], [1.19, 10.59, 27.24], [1.22, 1.23, 25.67], [3.36, 0.45, 25.36], [2.35, 10.16, 23.79], [1.29, 1.2, 23.47], [4.56, 0.02, 21.91], [2.41, 10.16, 21.54], [2.53, 0.8, 20.09], [1.4, 2.71, 19.6], [6.3, 7.16, 31.23], [5.44, 9.04, 30.98], [4.33, 7.89, 29.43], [6.46, 7.1, 29.13], [6.49, 8.65, 27.53], [4.39, 7.86, 27.24], [4.42, 9.41, 25.67], [6.56, 8.62, 25.36], [5.54, 7.44, 23.79], [4.49, 9.38, 23.46], [7.73, 8.19, 21.9], [5.6, 7.4, 21.59], [5.66, 8.95, 20.03], [4.69, 0.14, 19.59], [7.37, 9.88, 31.23], [6.51, 0.87, 30.98], [5.39, 10.61, 29.43], [7.53, 9.83, 29.13], [7.56, 0.47, 27.53], [5.45, 10.59, 27.24], [5.49, 1.23, 25.67], [7.63, 0.45, 25.36], [6.62, 10.16, 23.79], [5.56, 1.2, 23.49], [0.29, 0.0, 21.89], [6.69, 10.14, 21.58], [6.75, 0.77, 20.2], [5.68, 2.7, 19.9], [2.03, 7.16, 31.23], [1.18, 9.04, 30.98], [0.06, 7.89, 29.43], [2.2, 7.1, 29.13], [2.23, 8.65, 27.53], [0.12, 7.86, 27.24], [0.16, 9.41, 25.67], [2.3, 8.62, 25.36], [1.28, 7.44, 23.79], [0.23, 9.38, 23.46], [3.49, 8.2, 21.92], [1.34, 7.41, 21.54], [1.45, 8.96, 20.15], [0.28, 10.81, 19.42], [5.23, 4.43, 31.23], [4.38, 6.32, 30.98], [3.26, 5.16, 29.43], [5.4, 4.38, 29.13], [5.43, 5.92, 27.53], [3.32, 5.14, 27.24], [3.36, 6.68, 25.67], [5.5, 5.9, 25.36], [4.47, 4.72, 23.81], [3.41, 6.66, 23.47], [6.67, 5.47, 21.91], [4.53, 4.71, 21.61], [4.58, 6.23, 20.15], [3.55, 8.22, 19.69], [0.96, 4.43, 31.23], [0.11, 6.32, 30.98], [7.53, 5.16, 29.43], [1.13, 4.38, 29.13], [1.16, 5.92, 27.53], [7.59, 5.14, 27.24], [7.63, 6.68, 25.67], [1.23, 5.9, 25.36], [0.22, 4.72, 23.79], [7.69, 6.65, 23.46], [2.4, 5.47, 21.88], [0.27, 4.7, 21.53], [0.31, 6.24, 20.09], [7.7, 8.1, 19.66], [4.17, 1.71, 31.23], [3.31, 3.59, 30.98], [2.19, 2.44, 29.43], [4.33, 1.65, 29.13], [4.36, 3.2, 27.53], [2.25, 2.41, 27.24], [2.29, 3.96, 25.67], [4.43, 3.17, 25.36], [3.4, 1.99, 23.81], [2.34, 3.94, 23.46], [5.63, 2.75, 22.03], [3.47, 1.96, 21.6], [3.6, 3.49, 20.19], [2.56, 5.46, 19.47], [8.43, 1.71, 31.23], [7.58, 3.59, 30.98], [6.46, 2.44, 29.43], [0.06, 1.65, 29.13], [0.09, 3.2, 27.53], [6.52, 2.41, 27.24], [6.56, 3.96, 25.67], [0.16, 3.17, 25.36], [7.7, 1.98, 23.81], [6.64, 3.94, 23.48], [1.34, 2.74, 21.9], [7.78, 1.95, 21.6], [7.78, 3.49, 20.15], [6.6, 5.39, 19.52]], "relaxed_positions_A": [[1.43, 2.75, 7.17], [1.42, 0.82, 8.02], [1.42, 4.54, 8.13], [0.0, 1.78, 8.31], [0.0, 3.56, 8.55], [0.0, 0.03, 9.5], [0.0, 1.98, 10.32], [0.0, 3.68, 10.47], [1.42, 0.98, 10.77], [1.42, 4.71, 11.05], [1.42, 2.73, 11.83], [1.42, 0.72, 12.6], [1.42, 4.47, 12.89], [0.0, 1.74, 13.12], [0.0, 3.44, 13.41], [8.53, 0.0, 14.2], [8.53, 2.01, 14.93], [0.02, 3.71, 15.24], [1.42, 0.98, 15.44], [1.41, 4.75, 15.8], [1.43, 2.7, 16.53], [1.47, 0.74, 17.33], [1.35, 4.44, 17.77], [0.02, 1.71, 17.87], [8.51, 3.44, 17.96], [1.43, 8.21, 7.17], [1.42, 6.27, 8.02], [1.42, 9.99, 8.13], [0.0, 7.23, 8.31], [0.0, 9.01, 8.55], [0.0, 5.48, 9.5], [0.0, 7.43, 10.32], [0.0, 9.13, 10.47], [1.42, 6.43, 10.77], [1.42, 10.16, 11.05], [1.42, 8.18, 11.83], [1.42, 6.17, 12.6], [1.42, 9.92, 12.89], [0.0, 7.2, 13.12], [0.0, 8.89, 13.41], [8.53, 5.46, 14.2], [8.53, 7.45, 14.94], [8.51, 9.16, 15.21], [1.43, 6.43, 15.48], [1.42, 10.17, 15.71], [1.42, 8.18, 16.46], [1.39, 6.15, 17.33], [1.45, 9.97, 17.53], [0.07, 7.25, 17.73], [0.08, 8.97, 17.85], [4.27, 2.75, 7.17], [4.27, 0.82, 8.02], [4.27, 4.54, 8.13], [2.85, 1.78, 8.31], [2.85, 3.56, 8.55], [2.85, 0.03, 9.5], [2.85, 1.98, 10.32], [2.85, 3.68, 10.47], [4.27, 0.98, 10.77], [4.27, 4.71, 11.05], [4.27, 2.73, 11.83], [4.27, 0.72, 12.6], [4.27, 4.47, 12.89], [2.85, 1.74, 13.12], [2.85, 3.44, 13.41], [2.86, 10.9, 14.2], [2.84, 2.01, 14.94], [2.83, 3.72, 15.23], [4.26, 0.98, 15.49], [4.26, 4.74, 15.75], [4.24, 2.75, 16.52], [4.22, 0.72, 17.34], [4.25, 4.51, 17.63], [2.85, 1.75, 17.74], [2.85, 3.5, 17.9], [4.27, 8.21, 7.17], [4.27, 6.27, 8.02], [4.27, 9.99, 8.13], [2.85, 7.23, 8.31], [2.85, 9.01, 8.55], [2.85, 5.48, 9.5], [2.85, 7.43, 10.32], [2.85, 9.13, 10.47], [4.27, 6.43, 10.77], [4.27, 10.16, 11.05], [4.27, 8.18, 11.83], [4.27, 6.17, 12.6], [4.27, 9.92, 12.89], [2.85, 7.2, 13.12], [2.85, 8.89, 13.41], [2.85, 5.46, 14.19], [2.85, 7.46, 14.93], [2.87, 9.16, 15.23], [4.26, 6.44, 15.47], [4.27, 10.19, 15.83], [4.32, 8.13, 16.64], [4.25, 6.16, 17.33], [4.19, 9.88, 17.77], [2.77, 7.17, 17.86], [2.75, 8.89, 17.83], [7.12, 2.75, 7.17], [7.11, 0.82, 8.02], [7.11, 4.54, 8.13], [5.69, 1.78, 8.31], [5.69, 3.56, 8.55], [5.69, 0.03, 9.5], [5.69, 1.98, 10.32], [5.69, 3.68, 10.47], [7.11, 0.98, 10.77], [7.11, 4.71, 11.05], [7.11, 2.73, 11.83], [7.11, 0.72, 12.6], [7.11, 4.47, 12.89], [5.69, 1.74, 13.12], [5.69, 3.44, 13.41], [5.68, 0.01, 14.21], [5.69, 2.0, 14.95], [5.69, 3.7, 15.23], [7.11, 0.98, 15.49], [7.14, 4.71, 15.74], [7.15, 2.7, 16.56], [7.11, 0.72, 17.36], [7.2, 4.5, 17.55], [5.63, 1.75, 17.84], [5.71, 3.52, 17.88], [7.12, 8.21, 7.17], [7.11, 6.27, 8.02], [7.11, 9.99, 8.13], [5.69, 7.23, 8.31], [5.69, 9.01, 8.55], [5.69, 5.48, 9.5], [5.69, 7.43, 10.32], [5.69, 9.13, 10.47], [7.11, 6.43, 10.77], [7.11, 10.16, 11.05], [7.11, 8.18, 11.83], [7.11, 6.17, 12.6], [7.11, 9.92, 12.89], [5.69, 7.2, 13.12], [5.69, 8.89, 13.41], [5.7, 5.45, 14.21], [5.69, 7.47, 14.97], [5.69, 9.17, 15.29], [7.12, 6.44, 15.48], [7.1, 10.21, 15.82], [7.07, 8.19, 16.6], [7.22, 6.23, 17.43], [7.1, 9.94, 17.74], [5.75, 7.1, 17.84], [5.7, 8.96, 18.34], [3.15, 9.87, 31.28], [2.29, 0.86, 31.03], [1.17, 10.6, 29.48], [3.31, 9.82, 29.18], [3.34, 0.46, 27.57], [1.24, 10.58, 27.29], [1.27, 1.22, 25.72], [3.41, 0.44, 25.4], [2.38, 10.16, 23.82], [1.33, 1.2, 23.51], [4.59, 0.01, 21.93], [2.43, 10.15, 21.59], [2.56, 0.8, 20.14], [1.42, 2.69, 19.64], [6.35, 7.15, 31.28], [5.49, 9.04, 31.03], [4.37, 7.88, 29.48], [6.51, 7.09, 29.18], [6.54, 8.64, 27.57], [4.44, 7.85, 27.29], [4.47, 9.4, 25.72], [6.61, 8.62, 25.4], [5.58, 7.44, 23.83], [4.53, 9.38, 23.5], [7.77, 8.19, 21.94], [5.63, 7.4, 21.64], [5.71, 8.94, 20.02], [4.7, 0.14, 19.68], [7.42, 9.87, 31.28], [6.56, 0.86, 31.03], [5.44, 10.6, 29.48], [7.58, 9.82, 29.18], [7.61, 0.46, 27.57], [5.5, 10.58, 27.29], [5.54, 1.22, 25.72], [7.68, 0.44, 25.4], [6.65, 10.16, 23.83], [5.59, 1.19, 23.54], [0.3, 0.01, 21.9], [6.72, 10.14, 21.61], [6.76, 0.78, 20.22], [5.68, 2.73, 19.94], [2.08, 7.15, 31.28], [1.23, 9.04, 31.03], [0.11, 7.88, 29.48], [2.25, 7.09, 29.18], [2.28, 8.64, 27.57], [0.17, 7.85, 27.29], [0.21, 9.4, 25.72], [2.35, 8.62, 25.4], [1.32, 7.43, 23.82], [0.26, 9.38, 23.51], [3.5, 8.21, 21.93], [1.37, 7.41, 21.59], [1.46, 8.97, 20.18], [0.3, 10.82, 19.51], [5.28, 4.42, 31.28], [4.43, 6.31, 31.03], [3.31, 5.15, 29.48], [5.45, 4.37, 29.18], [5.48, 5.92, 27.57], [3.37, 5.13, 27.29], [3.41, 6.67, 25.72], [5.55, 5.89, 25.4], [4.51, 4.72, 23.85], [3.45, 6.66, 23.51], [6.69, 5.48, 21.95], [4.55, 4.72, 21.67], [4.64, 6.22, 20.18], [3.61, 8.21, 19.73], [1.01, 4.42, 31.28], [0.16, 6.31, 31.03], [7.58, 5.15, 29.48], [1.18, 4.37, 29.18], [1.21, 5.92, 27.57], [7.64, 5.13, 27.29], [7.68, 6.67, 25.72], [1.28, 5.89, 25.4], [0.25, 4.71, 23.82], [7.73, 6.65, 23.51], [2.44, 5.48, 21.89], [0.3, 4.7, 21.58], [0.31, 6.24, 20.17], [7.75, 8.07, 19.72], [4.21, 1.7, 31.28], [3.36, 3.58, 31.03], [2.24, 2.43, 29.48], [4.38, 1.64, 29.18], [4.41, 3.19, 27.57], [2.3, 2.4, 27.29], [2.34, 3.95, 25.72], [4.48, 3.16, 25.4], [3.45, 1.98, 23.84], [2.38, 3.93, 23.51], [5.66, 2.74, 22.05], [3.48, 1.96, 21.65], [3.63, 3.49, 20.2], [2.6, 5.44, 19.55], [8.48, 1.7, 31.28], [7.63, 3.58, 31.03], [6.51, 2.43, 29.48], [0.11, 1.64, 29.18], [0.14, 3.19, 27.57], [6.57, 2.4, 27.29], [6.61, 3.95, 25.72], [0.21, 3.16, 25.4], [7.72, 1.98, 23.84], [6.67, 3.93, 23.54], [1.36, 2.75, 21.91], [7.79, 1.95, 21.65], [7.78, 3.51, 20.2], [6.63, 5.42, 19.65]], "largest_force_eV_per_A": 0.031}, "run_times": ["structure search with the learned potential PET-MAD and D3 (262 atoms): 858 s on 16 vCPUs (AMD EPYC).", "r²SCAN+rVV10 relaxation of a slab in our DFT code, 7 runs (112 to 262 atoms): 118 to 1,943 s each on 16 vCPUs (Intel Xeon).", "r²SCAN+rVV10 single point of a slab in our DFT code, 3 runs (262 atoms): 231 to 286 s each on 60 vCPUs (AMD EPYC).", "r²SCAN+rVV10 single point of a slab in our DFT code, 4 runs (112 to 150 atoms): 127 to 178 s each on 16 vCPUs (Intel Xeon)."]}